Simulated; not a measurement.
{"formula": "HfRuGa", "space_group": "P-62m", "property": "electric field gradients and quadrupole couplings", "method": {"name": "r²SCAN", "program": "dft", "known_error": "In our tests on 74 crystals, 83 quadrupole couplings of various elements lay typically 10% from the measured ones, and within 25% four times in five, though small ones can be far off."}, "notes": ["The gradients are for atoms at rest. Vzz is the tensor's principal value of largest size. A coupling is the size of eQVzz/h, for the isotope's tabulated quadrupole moment Q (Stone, IAEA, INDC(NDS)-0833, 2021). A site's number counts its element's sites in the structure's order.", "Spin–orbit coupling is left out, which can move the gradients at and beside Hf. In our tests it moved some heavy elements' by next to nothing, and Bi's in Bi₂Se₃ by over half."], "caution": "Some of these results are doubtful; see the notes after them.", "values": {"sites": {"Hf": {"Vzz_1e21_V_per_m2": 9.19, "asymmetry": 0.44, "isotope": "177Hf", "quadrupole_coupling_size_MHz": 749, "highest_NQR_line_MHz": 157}, "Ru": {"Vzz_1e21_V_per_m2": 7.55, "asymmetry": 0.07, "isotope": "101Ru", "quadrupole_coupling_size_MHz": 84.0, "highest_NQR_line_MHz": 25.2}, "Ga1": {"Vzz_1e21_V_per_m2": 0.0}, "Ga2": {"Vzz_1e21_V_per_m2": 4.53, "asymmetry": 0.0, "Vzz_axis": "along c", "isotope": "69Ga", "quadrupole_coupling_size_MHz": 18.7, "highest_NQR_line_MHz": 9.37}}}, "structure": {"cell": {"a": 7.04, "c": 3.373}, "sites": [["Hf", "3f", 0.4027, 0, 0], ["Ru", "3g", 0.7411, 0, 0.5], ["Ga", "1a", 0, 0, 0], ["Ga", "2d", "1/3", "2/3", 0.5]], "relaxed_in": "r²SCAN", "starting_structure": "a calculated one, made by putting other elements into a structure from the Materials Project or the Crystallography Open Database and relaxing it with the learned potential PET-OMat"}, "ground_state": {"method": "r²SCAN", "program": "dft", "energy_above_hull_meV_per_atom": 0, "magnetic_order": "none"}, "notes_on_the_results": {"notes": ["By Löwdin's projections, Ga2's p orbital along the axis of Vzz holds 0.80 electrons, and the two across it 0.90 each on average. These counts move charge from anions to cations, so they compare only between sites with like neighbours, and to about 0.03 electron. In our tests an imbalance of under 0.2 electron followed the gradient poorly.", "At Ga1, Vzz is under 0.005 in size, and is counted as zero.", "At Hf and Ru, a coarser mesh of k-points may change the gradient by up to a quarter, or by 0.04 × 10²¹ V/m² where it is small."]}, "run_times": {"this_property": ["r²SCAN single point with electric field gradients (9 atoms, 3,456 k-points): 22 s on 16 vCPUs (AMD EPYC).", "r²SCAN single point with electric field gradients (9 atoms, 1,539 k-points): 51 s on 4 vCPUs (AMD EPYC).", "r²SCAN single point (9 atoms, 735 k-points): 40 s on 4 vCPUs (AMD EPYC).", "Together these used 12 vCPU-minutes."]}}